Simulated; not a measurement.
{"material": "amorphous Si₇₅C₁₇O₈ at 2.451 g/cm³", "family": "covalent amorphous films", "design": {"base": "Si", "second": "C", "second_percent": 17, "third": "O", "third_percent": 8, "fourth": null, "fourth_percent": 0, "packing": 101}, "nominal_atomic_percent": {"C": 17.0, "O": 8.0, "Si": 75.0}, "method": "One cell of this glass, which learned potentials quenched from the melt and DFT then relaxed. One cell's values scatter about the glass's. Springs hindered gas molecules from forming while it was hot, and O from bonding to C or H. The density is an input. So fast a quench leaves far more dangling bonds than a real film has, and the composition may really crystallise or unmix. VASP then calculated the cells in r²SCAN+rVV10 at one k-point, without spin. A cell counts as relaxed if no force is over 0.15 eV/Å. A learned potential proposes how the ions follow a strain or a field, and directions in which it slides are pinned. That can leave one cell's modulus a fifth too high. The moduli are Voigt's averages, an upper bound. Neighbours are counted within 0.4 Å of the sum of their covalent radii but not across four-membered rings, and their means are over the atoms other than hydrogen. The mean bond length averages each kind of bond's median, and leaves out bonds to hydrogen. The formation energy is from the elements' crystals and molecules, whose runs had their own cutoff and k-meshes, with no correction. The electrons' responses are plain r²SCAN's. The spectrum is of independent electrons on a finer mesh, with the empty bands raised by HSE06's shift. The index is at 633 nm, from ε∞ in a finite field, with that spectrum's dispersion. A defect's absorption can pull a cell's index below √ε∞.", "check_against_measurements": {"summary": "Against measurements on deposited films, at their measured densities, this method's mean error, and its root-mean-square error in a change, were: Young's modulus 15% high and 31% (9 cases, and 4 with no value); index 31% high and 76% (10 cases, and 7 with no value); dielectric constant κ 4% low and 23% (13 cases, and 1 with no value). Over amorphous materials of all sorts, they were 1% high and 2% for 50 bond lengths, and 1% high and 13% for 53 coordination numbers. The index did no better than predicting no change. No formation energy or thermal conductivity was compared.", "properties": {"Young's modulus": {"bar": "missed, with an error in a change of 31%, against a bar of 22% and 143% for predicting no change", "least_change_taken_as_resolved": "37%"}, "dielectric constant κ": {"bar": "missed, with an error in a change of 23%, against a bar of 15% and 40% for predicting no change", "least_change_taken_as_resolved": "27%"}, "mean bond length": {"bar": "missed, with an error in a change of 2.7% among films, against a bar of 2% and 22% for predicting no change", "least_change_taken_as_resolved": "4%"}, "mean coordination number": {"bar": "missed, with an error in a change of 13% (15% among films), against a bar of 10% and 69% for predicting no change", "least_change_taken_as_resolved": "17%"}}, "failed": {"refractive index": "an error in a change of 76%, against a bar of 3.5% and 18% for predicting no change"}}, "atoms_in_the_cell": {"C": 17, "O": 8, "Si": 75}, "density_g_per_cm3": 2.451, "youngs_modulus_gpa": 145.089, "mean_coordination": 3.8, "mean_bond_length_angstrom": 2.155, "formation_energy_ev_per_atom": -0.118, "pressure_gpa": -3.896, "bulk_modulus_gpa": 78.298, "shear_modulus_gpa": 60.902, "failures": [], "structure_from_the_learned_potential": {"cubic_cell_side_angstrom": 11.822, "positions_angstrom": {"C": [[11.395, 4.969, 2.086], [7.351, 0.249, 1.936], [8.356, 3.466, 5.961], [9.18, 9.144, 5.854], [9.167, 6.53, 0.528], [9.237, 3.419, 0.624], [6.577, 3.206, 1.808], [8.266, 8.05, 3.166], [8.59, 5.006, 3.213], [5.695, 4.695, 4.601], [11.224, 3.985, 4.891], [4.727, 1.148, 0.356], [6.942, 10.499, 4.391], [9.178, 2.058, 3.419], [3.7, 2.634, 2.842], [9.865, 10.761, 3.312], [6.223, 1.729, 4.469]], "O": [[7.987, 6.427, 5.503], [10.145, 0.677, 1.1], [11.3, 4.784, 11.165], [4.735, 11.727, 2.96], [0.159, 4.372, 8.822], [8.671, 0.411, 5.598], [10.384, 6.749, 4.439], [2.437, 0.177, 1.87]], "Si": [[10.078, 1.799, 9.955], [5.502, 6.358, 1.748], [2.252, 6.16, 10.635], [6.19, 4.583, 0.458], [2.699, 2.332, 4.435], [8.038, 6.518, 2.129], [0.295, 3.158, 1.883], [4.808, 5.547, 8.44], [6.578, 10.0, 10.933], [2.041, 6.253, 4.07], [10.921, 8.998, 6.692], [1.304, 5.749, 1.931], [9.181, 0.471, 2.413], [8.784, 5.61, 8.92], [6.72, 2.755, 9.326], [11.434, 11.115, 7.78], [2.685, 6.557, 8.364], [10.264, 4.989, 0.601], [0.812, 4.212, 10.345], [2.575, 9.047, 0.498], [2.944, 10.146, 10.228], [4.779, 11.568, 10.863], [10.638, 9.452, 10.317], [1.324, 4.269, 5.102], [7.625, 4.943, 4.825], [5.503, 3.157, 3.37], [3.535, 2.506, 11.407], [6.095, 7.728, 10.667], [5.796, 0.64, 8.943], [10.366, 8.083, 0.457], [6.275, 0.132, 3.494], [6.037, 9.689, 5.853], [0.769, 0.791, 4.6], [8.972, 7.579, 4.788], [8.4, 3.401, 2.282], [4.746, 1.94, 5.73], [3.981, 0.711, 7.476], [0.91, 7.437, 0.316], [4.542, 6.051, 3.882], [9.812, 7.909, 8.559], [8.728, 10.7, 4.863], [7.484, 10.802, 8.874], [5.112, 4.184, 6.385], [10.278, 3.334, 6.374], [7.806, 8.967, 7.363], [7.366, 10.316, 1.234], [6.572, 1.575, 0.828], [3.878, 0.934, 2.004], [2.617, 3.586, 1.552], [0.096, 1.362, 6.754], [0.823, 8.536, 4.911], [7.383, 4.049, 7.512], [8.077, 1.875, 4.979], [6.664, 9.083, 3.142], [2.595, 4.43, 7.095], [2.89, 9.64, 4.511], [5.827, 7.672, 8.361], [10.448, 5.24, 3.702], [10.606, 2.111, 0.39], [3.685, 8.79, 8.279], [3.889, 10.403, 6.529], [11.779, 10.51, 3.632], [8.18, 2.468, 11.129], [11.064, 2.396, 3.813], [2.004, 10.468, 2.391], [2.095, 2.144, 7.943], [4.124, 7.275, 0.095], [0.798, 11.041, 9.844], [4.845, 8.266, 4.398], [9.289, 9.316, 2.18], [1.546, 1.852, 10.226], [10.393, 3.897, 8.632], [5.009, 4.002, 10.291], [7.79, 6.067, 11.097], [9.685, 11.393, 9.304]]}}, "structure_relaxed_by_dft": {"cubic_cell_side_angstrom": 11.822, "positions_angstrom": {"C": [[11.409, 4.974, 2.062], [7.353, 0.241, 1.934], [8.361, 3.461, 5.962], [9.201, 9.148, 5.85], [9.153, 6.529, 0.527], [9.247, 3.411, 0.609], [6.592, 3.212, 1.786], [8.239, 8.042, 3.168], [8.607, 4.996, 3.208], [5.719, 4.697, 4.607], [11.25, 3.98, 4.886], [4.734, 1.141, 0.341], [6.935, 10.506, 4.391], [9.185, 2.049, 3.421], [3.713, 2.643, 2.824], [9.864, 10.763, 3.319], [6.221, 1.727, 4.457]], "O": [[8.024, 6.416, 5.515], [10.15, 0.659, 1.103], [11.286, 4.796, 11.131], [4.732, 11.72, 2.945], [0.159, 4.35, 8.803], [8.661, 0.411, 5.615], [10.396, 6.764, 4.401], [2.422, 0.208, 1.862]], "Si": [[10.095, 1.769, 9.971], [5.466, 6.314, 1.752], [2.224, 6.176, 10.699], [6.199, 4.589, 0.434], [2.717, 2.337, 4.418], [8.034, 6.505, 2.143], [0.301, 3.15, 1.863], [4.735, 5.643, 8.518], [6.571, 9.975, 10.935], [2.05, 6.285, 4.059], [10.945, 8.984, 6.692], [1.331, 5.752, 1.915], [9.172, 0.466, 2.415], [8.762, 5.592, 8.921], [6.696, 2.739, 9.333], [11.445, 11.107, 7.765], [2.585, 6.586, 8.422], [10.263, 4.99, 0.589], [0.807, 4.223, 10.341], [2.576, 9.055, 0.514], [2.959, 10.14, 10.237], [4.791, 11.558, 10.847], [10.635, 9.477, 10.35], [1.367, 4.275, 5.064], [7.653, 4.943, 4.818], [5.524, 3.16, 3.349], [3.54, 2.501, 11.395], [6.08, 7.702, 10.681], [5.792, 0.62, 8.924], [10.351, 8.094, 0.464], [6.275, 0.128, 3.488], [6.062, 9.676, 5.859], [0.79, 0.798, 4.603], [8.978, 7.588, 4.781], [8.415, 3.395, 2.274], [4.752, 1.945, 5.712], [3.978, 0.725, 7.458], [0.885, 7.467, 0.345], [4.553, 6.051, 3.896], [9.787, 7.944, 8.561], [8.729, 10.701, 4.868], [7.466, 10.768, 8.872], [5.151, 4.167, 6.399], [10.284, 3.348, 6.379], [7.805, 8.969, 7.355], [7.35, 10.3, 1.242], [6.589, 1.564, 0.82], [3.885, 0.94, 1.99], [2.619, 3.596, 1.543], [0.067, 1.367, 6.746], [0.841, 8.539, 4.939], [7.382, 4.025, 7.526], [8.079, 1.867, 4.971], [6.642, 9.085, 3.146], [2.535, 4.48, 7.168], [2.883, 9.669, 4.533], [5.859, 7.712, 8.363], [10.47, 5.248, 3.683], [10.61, 2.091, 0.395], [3.696, 8.771, 8.281], [3.909, 10.412, 6.538], [11.778, 10.5, 3.628], [8.176, 2.462, 11.111], [11.067, 2.384, 3.779], [2.006, 10.494, 2.379], [2.081, 2.146, 7.967], [4.115, 7.274, 0.124], [0.819, 11.024, 9.834], [4.826, 8.273, 4.403], [9.275, 9.317, 2.199], [1.563, 1.839, 10.245], [10.385, 3.876, 8.646], [4.987, 3.994, 10.281], [7.78, 6.058, 11.086], [9.674, 11.381, 9.288]]}}, "run_times": ["melt and quenches on learned NEPs in LAMMPS, and an anneal on PET-MAD-S 1.6, 6 runs (100 atoms): 2,476 to 4,630 s each on 4 vCPUs (AMD EPYC, Intel Xeon).", "r²SCAN+rVV10 relaxation in VASP, 6 runs (100 atoms): 563 to 1,652 s each on 16 vCPUs (AMD EPYC, Intel Xeon).", "r²SCAN response to a field in VASP (100 atoms): 3,682 s on 16 vCPUs (AMD EPYC).", "r²SCAN+rVV10 force constants in VASP (100 atoms): 1,286 s on 16 vCPUs (AMD EPYC).", "r²SCAN+rVV10 elastic constants in VASP, 6 runs (100 atoms): 748 to 1,515 s each on 16 vCPUs (AMD EPYC, Intel Xeon).", "HSE06 levels in VASP, 4 runs (100 atoms): 92 to 133 s each on 16 vCPUs (AMD EPYC, Intel Xeon).", "r²SCAN optical spectrum in VASP, 4 runs (100 atoms): 432 to 714 s each on 16 vCPUs (AMD EPYC, Intel Xeon).", "r²SCAN response to a field in VASP, with no result, 3 runs: 78 to 145 s each on 16 vCPUs (AMD EPYC)."]}